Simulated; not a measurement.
{"formula": "Tl2CdTiO4", "space_group": "Pmn2_1", "property": "relaxed structure and formation energy", "method": {"name": "r²SCAN+rVV10", "program": "our DFT code", "known_error": "On layered crystals in our tests, it missed measured formation enthalpies by 0.08 eV per atom and volumes by 1.9% on average. Its competing phases and elements may have used any of our builds. Put on one zero, their energies agreed within 0.13 meV per atom in nine of ten, but about one magnetic run in fifty ended in another state."}, "notes": ["A learned potential took the relaxation's first steps, and DFT finished it. No distortion of lower symmetry was looked for, except any that an order of spins or orbitals brings, so the crystal may be unstable against one.", "The values with spin–orbit coupling rest on a further run, with no atom moved. All the others leave it out. In our tests on six compounds, our DFT code and VASP differed by 0.01 eV per atom on average in the coupling's effect on the formation energy.", "The hull is built from a list of measured and predicted phases of these elements, in the same method. Most of those were relaxed by a learned potential and then loosely by DFT, which in a few left the potential's cell as it was.", "In our tests the cohesive energies of 22 transition metals missed by 0.4 eV per atom on average, and a compound carries its elements' errors in proportion.", "Without spin–orbit coupling, which lowers free atoms of Tl, Pb, Bi and Po, the cohesive energy is too high.", "A label such as O1 counts that element's sites, in the structure's order.", "Our list of phases has no other structure of this formula, so none was compared.", "The gap in r²SCAN+rVV10 is typically 20 to 30% too narrow, by our tests."], "values": {"formation_energy_eV_per_atom": -1.832, "energy_above_hull_meV_per_atom": 65, "cohesive_energy_eV_per_atom": 4.63, "band_gap_eV": 1.97, "gap_is_direct": true, "least_direct_gap_eV": 1.97, "density_g_per_cm3": 7.06, "volume_Å3_per_atom": 18.6, "magnetic_order": "none", "formation_energy_with_spin_orbit_eV_per_atom": -1.796, "band_gap_with_spin_orbit_eV": 1.88, "least_direct_gap_with_spin_orbit_eV": 1.88, "dimensions_of_bonding": 2, "is_polar": true, "nearest_neighbours_Å": {"Ti–O": 1.81, "Cd–O": 2.16, "Tl–O": 2.45}, "neighbours": {"Tl": "3 O (1 at 2.45, 1 at 2.51 and 1 at 2.55 Å) [TlO₃ trigonal pyramid]", "Cd": "4 O (2 at 2.16, 1 at 2.20 and 1 at 2.22 Å) [CdO₄ tetrahedron, angles 102 to 130°]", "Ti": "4 O (2 at 1.81, 1 at 1.83 and 1 at 1.84 Å) [TiO₄ tetrahedron]", "O1": "1 Ti at 1.84 Å, 1 Cd at 2.22 Å (Ti–O–Cd 109°) and 2 Tl at 2.55 Å", "O2": "1 Ti at 1.83 Å, 1 Cd at 2.20 Å (Ti–O–Cd 108°) and 2 Tl at 2.51 Å", "O3": "1 Ti at 1.81 Å, 1 Cd at 2.16 Å (Ti–O–Cd 121°) and 1 Tl at 2.45 Å"}, "shortest_distances_of_other_pairs_Å": {"Cd–Ti": 3.27, "Tl–Tl": 3.45, "Tl–Cd": 3.54, "Tl–Ti": 3.57}, "lowest_mixture_of_other_formulas": [{"formula": "Tl2TiO3", "space_group": "Pnma", "share_of_atoms": 0.75, "formation_energy_eV_per_atom": -2.091, "structure_is_from": "the Materials Project"}, {"formula": "CdO", "space_group": "Fm-3m", "share_of_atoms": 0.25, "formation_energy_eV_per_atom": -1.313, "structure_is_from": "the Materials Project"}], "energy_above_that_mixture_meV_per_atom": 65}, "structure": {"cell": {"a": 6.917, "b": 8.012, "c": 5.37}, "sites": [["Tl", "4b", 0.2497, 0.1617, 0], ["Cd", "2a", 0, 0.3744, 0.4804], ["Ti", "2a", 0, 0.6129, 0.9738], ["O", "2a", 0, 0.3916, 0.0669], ["O", "2a", 0, 0.6293, 0.634], ["O", "4b", 0.217, 0.716, 0.0847]], "relaxed_in": "r²SCAN+rVV10", "before_relaxation": {"source": "a calculated one from the Alexandria database", "space_group": "Pmn2_1", "cell": {"a": 7.032, "b": 8.583, "c": 5.578}, "sites": [["Tl", "4b", 0.2499, 0.1848, 0], ["Cd", "2a", 0, 0.3849, 0.4838], ["Ti", "2a", 0, 0.6082, 0.9809], ["O", "2a", 0, 0.4009, 0.0803], ["O", "2a", 0, 0.622, 0.6501], ["O", "4b", 0.2167, 0.7045, 0.0884]]}}, "notes_on_the_results": {"notes": ["Through its 3 O, Tl shares corners with 2 Tl (Tl–O–Tl 85 to 87°), 3 Cd and 3 Ti. Through its 4 O, Cd shares corners with 6 Tl and 4 Ti. Through its 4 O, Ti shares corners with 6 Tl and 4 Cd.", "The strongest bonds, judged by their lengths, form layers, and the shortest contact between those is Tl–O at 3.61 Å.", "The formation energy is relative to hcp Tl, hcp Cd, ω-Ti (lower in r²SCAN+rVV10 than its usual form) and O₂ molecules.", "No moments survive from a start with parallel spins.", "The band gap is direct, at the zone-boundary point k = (0, 0.5, 0). The valence bands are as high at a point near k = (0, 0.33, 0), to within 0.01 eV. Here k is in the reciprocal axes of the conventional cell."]}, "run_times": {"relaxation_and_ground_state": ["The learned potential PET-MAD, first guess at the structure, which DFT may not use (16 atoms): 12 s on 4 vCPUs (AMD EPYC).", "Our DFT code, r²SCAN+rVV10 single point, 2 runs (16 atoms): 18 s (24 k-points) and 36 s (36 k-points, spin-polarised) on 4 vCPUs (Intel Xeon).", "Our DFT code, r²SCAN+rVV10 relaxation, 2 runs (16 atoms): 17 s (36 k-points, 8 steps) and 18 s (120 k-points, 2 steps) on 16 vCPUs (Intel Xeon).", "Our DFT code, r²SCAN+rVV10 single point with band energies (16 atoms, 36 k-points, bands at 73 k-points): 25 s on 16 vCPUs (Intel Xeon).", "Our DFT code, r²SCAN+rVV10 single point with band energies (16 atoms, 36 k-points, bands at 13 k-points): 33 s on 4 vCPUs (Intel Xeon).", "Our DFT code, r²SCAN+rVV10+SOC single point with band energies (16 atoms, 24 k-points, bands at 14 k-points): 38 s on 16 vCPUs (Intel Xeon).", "Together these used 33 vCPU-minutes."]}}